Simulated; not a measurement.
{"property": "hyperfine couplings of a paramagnetic defect, as ESR and ENDOR would see them", "host": "4H-SiC", "formula": "SiC", "defect": "P on a site of Si next to an interstitial N", "symbol": "P_Si–N_i", "charge": 1, "spin_S": "1/2", "lies_on": "the quasi-cubic site of Si", "method": "Every coupling is calculated by DFT, and not measured, in the plane-wave PAW program VASP 6.6.1 (a patched build), with the tensors as in Szász, Hornos, Marsman and Gali (Phys. Rev. B 88, 075202). Each is under its method's name: the screened hybrid HSE06; DD-PBE0, an unscreened hybrid with a share of 1/ε∞ = 0.151 of exact exchange (with ε∞ from r²SCAN in our DFT code); the meta-GGA r²SCAN; or the GGA PBEsol. With less exact exchange a trapped carrier tends to spread further. The cell has 160 sites, on r²SCAN's lattice from our DFT code, with the Γ point alone, a cutoff of 400 eV and the PAW files C, N, P_GW and Si_GW. The starting structure and the spin came from an earlier search over sites, shapes and spins, in r²SCAN and HSE06 in our DFT code. HSE06 relaxed it at that spin, aiming at forces under 0.05 eV/Å. Each method was then made self-consistent at that one structure and spin, from HSE06's orbitals. To show the one k-point's error, which is probably smaller in the hybrids, PBEsol was also run on a 2×2×2 Monkhorst–Pack mesh. The contact term includes VASP's perturbative term for the core's polarisation at C and N, which VASP finds with a GGA's potential in every method. It leaves out the frozen core's polarisation at P and Si. The calculation is scalar-relativistic, with no spin–orbit coupling, and so has no g shift and no orbital term. It has no vibrations either. Nuclear spins, moments and abundances are from EasySpin's table, after Stone (IAEA INDC(NDS)-0658 and 0650).", "lab_check": "For nuclei other than transition-metal guests' own, the method passed its check against 73 measured couplings of 45 centres: HSE06's median error in a coupling's size was 7%, with 65 within 30%. DD-PBE0's was 7%, r²SCAN's 10% and PBEsol's 19%. HSE06's median error in 16 measured quadrupole couplings' sizes was 8%, and 58 of 71 centres had the point group of their source's model. Signs weren't checked, and many of the measured values were read from abstracts or from others' tables. Another 8 measured centres have no finished calculation.", "known_error": "In tests in HSE06 on a few centres, the largest coupling of the atom with the most spin changed by up to 7% in a cell twice as large (5 centres, in SiC, AlN, Si₃N₄ and HfO₂), by up to 3% with a higher cutoff and finer grids (9 centres), and by under 1% when relaxed further (10). In the first two of those tests, weaker couplings changed by up to 11% and 6%. All of those were at the Γ point. For five more centres in smaller cells of InGaZnO₄, In₂O₃ and ZnO, three of them at a mean-value point, the higher cutoff and finer grids changed none by over 4%. In narrower gaps the spin reaches further, and the errors are larger: for Se⁺ in Si, in PBEsol, 512 sites on a mesh changed the nearest Si's coupling by about 20%, and a weaker one by over a factor of two. Each PAW file was tested on a few small radicals or free ions, against all-electron X2C in PySCF in the same functional, with the coupling's operator by our own code. Each isotope below has VASP's error in a for the worst test with s-like spin, and for the worst with pure p or d spin, whose a comes from polarisation alone, where there was such a test. Those errors are percentages of the all-electron HSE06 value, and a positive one lies on the side away from zero. With p or d spin, much of r²SCAN's and PBEsol's difference from HSE06 in a is this error in the core's treatment, so b and the atoms' spins compare the functionals more fairly. The field gradients weren't tested in that way. Quadrupole couplings of B, Zn, Ga, Ge and In may be somewhat off. Searching 61 defects again, with three times the random moves, found a lower state at 7 of their 183 stable charges (4%).", "definitions": "Couplings are for H = S·A·I, with the state's whole spin S, and include the sign of the isotope's magnetic moment. The isotropic part a is the contact term. The axial part b is half of the dipolar principal value of largest size, so an axial tensor has a + 2b along its axis and a − b across it. At g = 2, 28.0 MHz splits a line by 1 mT. Vzz is the electric field gradient's principal value of largest size, and η is |Vxx − Vyy|/|Vzz|. In the methods other than HSE06, b and Vzz are from the principal values whose axes lie nearest to HSE06's. An atom's spin is the net spin, in electrons, of all the space that is nearer to it than to any other atom, so a vacancy's is shared among its neighbours. The parts by angular momentum are those within its PAW sphere, which misses much of a diffuse orbital and can take in some of a neighbour's. Places are in Å from the defect's middle. They and the axes are in the Cartesian frame of the primitive cell below. A small v is a vacancy.", "structure_in_HSE06": {"in_words": "One N lies 0.75 Å from a 4-fold site of C, with 1 C at 1.36 Å and 2 Si at 1.70 to 1.72 Å. One P lies on a 4-fold site of Si, with 4 C at 1.73 to 1.82 Å. Those two atoms are 2.61 Å apart. Of the host's other atoms, these have drawn apart: Si–C from 1.90 to 2.51 Å and C–Si from 1.88 to 2.53 Å.", "atoms_as_element_x_y_z_spin": ["N 0.81 0.83 -0.60 0.08", "P -0.81 -0.83 0.60 0.01", "C 0.78 -0.28 0.18 0.66", "Si 0.85 0.38 -2.24 0.02", "Si 0.85 2.24 0.40 0.02", "C -0.75 -2.48 -0.10 0.03", "C -0.75 -0.71 2.39 0.03", "C -2.15 0.18 -0.10 0.00", "C 0.85 2.13 -2.79 0.02", "Si 2.47 -0.82 0.60 0.00"]}, "spin_on_all_atoms_by_element": {"HSE06": {"C": 0.81, "N": 0.07, "P": 0.01, "Si": 0.1}, "DD-PBE0": {"C": 0.8, "N": 0.08, "P": 0.01, "Si": 0.11}, "r²SCAN": {"C": 0.82, "N": 0.07, "P": 0.01, "Si": 0.1}, "PBEsol": {"C": 0.77, "N": 0.08, "P": 0.02, "Si": 0.13}, "PBEsol on the mesh": {"C": 0.78, "N": 0.08, "P": 0.02, "Si": 0.12}}, "isotopes": {"³¹P": {"I": "1/2", "γ/2π_MHz/T": 17.251, "natural_abundance_percent": 100.0, "tests_on_radicals": {"with s-like spin": {"all_electron_a_in_HSE06_MHz": 1159, "VASP's_error_percent": {"HSE06": 2, "r²SCAN": -4, "PBEsol": 3}}, "with pure p spin": {"all_electron_a_in_HSE06_MHz": 131, "VASP's_error_percent": {"HSE06": 14, "r²SCAN": -21, "PBEsol": 31}}, "VASP's_error_in_b_in_HSE06_percent": -1}}, "¹⁴N": {"I": "1", "γ/2π_MHz/T": 3.078, "Q_barn": 0.02044, "natural_abundance_percent": 99.632, "tests_on_radicals": {"with s-like spin": {"all_electron_a_in_HSE06_MHz": 127, "VASP's_error_percent": {"HSE06": 2, "r²SCAN": 13, "PBEsol": 5}}, "with pure p spin": {"all_electron_a_in_HSE06_MHz": 26.2, "VASP's_error_percent": {"HSE06": 6, "r²SCAN": 67, "PBEsol": 22}}, "VASP's_error_in_b_in_HSE06_percent": 3}}, "¹³C": {"I": "1/2", "γ/2π_MHz/T": 10.708, "natural_abundance_percent": 1.07, "tests_on_radicals": {"with s-like spin": {"all_electron_a_in_HSE06_MHz": 288, "VASP's_error_percent": {"HSE06": 1, "r²SCAN": 9, "PBEsol": 5}}, "with pure p spin": {"all_electron_a_in_HSE06_MHz": 83.2, "VASP's_error_percent": {"HSE06": 5, "r²SCAN": 40, "PBEsol": 19}}, "VASP's_error_in_b_in_HSE06_percent": 3}}, "²⁹Si": {"I": "1/2", "γ/2π_MHz/T": -8.465, "natural_abundance_percent": 4.6832, "tests_on_radicals": {"with s-like spin": {"all_electron_a_in_HSE06_MHz": -416, "VASP's_error_percent": {"HSE06": 1, "r²SCAN": -5, "PBEsol": 2}}, "with pure p spin": {"all_electron_a_in_HSE06_MHz": -145, "VASP's_error_percent": {"HSE06": 3, "r²SCAN": -15, "PBEsol": 8}}, "VASP's_error_in_b_in_HSE06_percent": -1}}}, "about_the_shells": "No symmetry was imposed on the runs. The approximate point group has those of the crystal's operations that keep the nearby atoms within 0.07 Å (0.2 Å in a flexible network, if its bonds match), and the main spins and their couplings within 15%, in HSE06 or on a mesh if one was run. Spins and tensors are averaged over it, since the supercell and its k-point often have less symmetry than the defect. Where they split like nuclei by more than that, the group found is too low. A shell is the nuclei of one element that lie about as far from the defect's middle and whose principal values match within about 5% of the largest, by symmetry or by chance. Its values are their mean, and its place, neighbours and axis are those of one of them. Only the defect's own atoms, those with the most spin and the most strongly coupled are given, and none that lies nearly as close to the defect's image in the next cell. The values are for one frozen structure, whose spin can be gathered on fewer atoms than ESR finds. A real centre that hops or tunnels between like distortions shows their average, and one on another of the host's sites may differ.", "approximate_point_group": "C1", "shells": [{"nucleus": "³¹P", "count": 1, "role": "the defect's own", "place_Å": "-0.81 -0.83 0.60", "from_the_nearest_atom_with_the_most_spin_Å": 1.73, "neighbours": "4 C at 1.73 to 1.82 Å", "spin_on_each_atom": {"HSE06": 0.013, "DD-PBE0": 0.015, "r²SCAN": 0.009, "PBEsol": 0.018, "PBEsol on the mesh": 0.019}, "spin_in_its_sphere_in_HSE06": {"s": -0.004, "p": -0.017, "d": 0.024}, "isotropic_a_MHz": {"HSE06": -77.6, "DD-PBE0": -69.2, "r²SCAN": -74.3, "PBEsol": -55.8, "PBEsol on the mesh": -54.8}, "axial_b_MHz": {"HSE06": -3.56, "DD-PBE0": -3.15, "r²SCAN": -3.79, "PBEsol": -2.62, "PBEsol on the mesh": -2.53}, "principal_values_in_HSE06_MHz": [-84.7, -75.7, -72.3], "axis_of_b_in_HSE06": "0.86 0.41 -0.29"}, {"nucleus": "¹⁴N", "count": 1, "role": "the defect's own", "place_Å": "0.81 0.83 -0.60", "from_the_nearest_atom_with_the_most_spin_Å": 1.36, "neighbours": "1 C at 1.36 Å and 2 Si at 1.70 to 1.72 Å", "spin_on_each_atom": {"HSE06": 0.075, "DD-PBE0": 0.077, "r²SCAN": 0.074, "PBEsol": 0.082, "PBEsol on the mesh": 0.083}, "spin_in_its_sphere_in_HSE06": {"p": 0.044}, "isotropic_a_MHz": {"HSE06": -2.33, "DD-PBE0": -2.34, "r²SCAN": 2.35, "PBEsol": -2.34, "PBEsol on the mesh": -2.38}, "core's_part_of_a_in_HSE06_MHz": -3.78, "axial_b_MHz": {"HSE06": 4.86, "DD-PBE0": 4.87, "r²SCAN": 4.69, "PBEsol": 4.85, "PBEsol on the mesh": 4.96}, "principal_values_in_HSE06_MHz": [7.4, -7.37, -7.03], "axis_of_b_in_HSE06": "0.04 0.57 0.82", "quadrupole_coupling_eQVzz/h_MHz": {"HSE06": -3.54, "DD-PBE0": -3.5, "r²SCAN": -3.51, "PBEsol": -3.24, "PBEsol on the mesh": -3.27}, "η_in_HSE06": 0.3}, {"nucleus": "¹³C", "count": 1, "role": "the one with the most spin in HSE06", "place_Å": "0.78 -0.28 0.18", "neighbours": "1 N at 1.36 Å, 1 P at 1.73 Å and 1 Si at 1.82 Å", "spin_on_each_atom": {"HSE06": 0.657, "DD-PBE0": 0.639, "r²SCAN": 0.658, "PBEsol": 0.586, "PBEsol on the mesh": 0.583}, "spin_in_its_sphere_in_HSE06": {"s": 0.022, "p": 0.353}, "isotropic_a_MHz": {"HSE06": 72.6, "DD-PBE0": 64.0, "r²SCAN": 122, "PBEsol": 49.1, "PBEsol on the mesh": 49.4}, "core's_part_of_a_in_HSE06_MHz": -76.1, "axial_b_MHz": {"HSE06": 65.3, "DD-PBE0": 64.0, "r²SCAN": 68.0, "PBEsol": 58.1, "PBEsol on the mesh": 57.9}, "principal_values_in_HSE06_MHz": [203, 8.22, 6.41], "axis_of_b_in_HSE06": "0.01 0.57 0.82"}, {"nucleus": "²⁹Si", "count": 2, "place_Å": "0.85 2.24 0.40", "from_the_nearest_atom_with_the_most_spin_Å": 2.53, "neighbours": "1 N at 1.72 Å and 3 C at 1.84 to 1.91 Å", "spin_on_each_atom": {"HSE06": 0.024, "DD-PBE0": 0.024, "r²SCAN": 0.023, "PBEsol": 0.026, "PBEsol on the mesh": 0.025}, "spin_in_its_sphere_in_HSE06": {"s": 0.008, "p": 0.011, "d": 0.007}, "isotropic_a_MHz": {"HSE06": -71.2, "DD-PBE0": -71.7, "r²SCAN": -75.3, "PBEsol": -72.9, "PBEsol on the mesh": -67.7}, "axial_b_MHz": {"HSE06": -5.1, "DD-PBE0": -5.13, "r²SCAN": -5.0, "PBEsol": -5.04, "PBEsol on the mesh": -5.13}, "principal_values_in_HSE06_MHz": [-81.4, -66.5, -65.7], "axis_of_b_in_HSE06": "0.04 0.90 0.43"}, {"nucleus": "²⁹Si", "count": 1, "place_Å": "2.47 -0.82 0.60", "from_the_nearest_atom_with_the_most_spin_Å": 1.82, "neighbours": "4 C at 1.82 to 1.89 Å", "spin_on_each_atom": {"HSE06": 0.004, "DD-PBE0": 0.005, "r²SCAN": 0.0, "PBEsol": 0.009, "PBEsol on the mesh": 0.008}, "spin_in_its_sphere_in_HSE06": {"s": -0.004, "p": -0.011, "d": 0.01}, "isotropic_a_MHz": {"HSE06": 32.0, "DD-PBE0": 29.1, "r²SCAN": 33.9, "PBEsol": 23.0, "PBEsol on the mesh": 22.6}, "axial_b_MHz": {"HSE06": 1.17, "DD-PBE0": 1.02, "r²SCAN": 1.36, "PBEsol": 0.76, "PBEsol on the mesh": 0.83}, "principal_values_in_HSE06_MHz": [34.3, 31.1, 30.5], "axis_of_b_in_HSE06": "0.89 -0.38 0.27"}, {"nucleus": "¹³C", "count": 1, "place_Å": "-0.75 -2.48 -0.10", "from_the_nearest_atom_with_the_most_spin_Å": 2.7, "neighbours": "1 P at 1.79 Å and 3 Si at 1.88 to 1.95 Å", "spin_on_each_atom": {"HSE06": 0.03, "DD-PBE0": 0.03, "r²SCAN": 0.03, "PBEsol": 0.033, "PBEsol on the mesh": 0.031}, "spin_in_its_sphere_in_HSE06": {"s": 0.003, "p": 0.015}, "isotropic_a_MHz": {"HSE06": 19.7, "DD-PBE0": 19.3, "r²SCAN": 21.4, "PBEsol": 18.8, "PBEsol on the mesh": 18.1}, "core's_part_of_a_in_HSE06_MHz": -2.69, "axial_b_MHz": {"HSE06": 3.32, "DD-PBE0": 3.37, "r²SCAN": 3.46, "PBEsol": 3.46, "PBEsol on the mesh": 3.32}, "principal_values_in_HSE06_MHz": [26.4, 16.5, 16.3], "axis_of_b_in_HSE06": "0.41 0.91 0.00"}, {"nucleus": "¹³C", "count": 1, "place_Å": "-0.75 -0.71 2.39", "from_the_nearest_atom_with_the_most_spin_Å": 2.72, "neighbours": "1 P at 1.80 Å and 3 Si at 1.88 to 1.93 Å", "spin_on_each_atom": {"HSE06": 0.028, "DD-PBE0": 0.029, "r²SCAN": 0.029, "PBEsol": 0.03, "PBEsol on the mesh": 0.032}, "spin_in_its_sphere_in_HSE06": {"s": 0.003, "p": 0.015}, "isotropic_a_MHz": {"HSE06": 18.2, "DD-PBE0": 17.7, "r²SCAN": 19.9, "PBEsol": 16.7, "PBEsol on the mesh": 18.4}, "core's_part_of_a_in_HSE06_MHz": -2.69, "axial_b_MHz": {"HSE06": 3.24, "DD-PBE0": 3.27, "r²SCAN": 3.37, "PBEsol": 3.3, "PBEsol on the mesh": 3.4}, "principal_values_in_HSE06_MHz": [24.7, 15.0, 14.9], "axis_of_b_in_HSE06": "-0.36 -0.21 0.91"}, {"nucleus": "¹³C", "count": 2, "place_Å": "2.42 -0.69 2.45", "from_the_nearest_atom_with_the_most_spin_Å": 2.83, "neighbours": "4 Si at 1.86 to 1.88 Å", "spin_on_each_atom": {"HSE06": 0.022, "DD-PBE0": 0.023, "r²SCAN": 0.023, "PBEsol": 0.026, "PBEsol on the mesh": 0.026}, "spin_in_its_sphere_in_HSE06": {"s": 0.002, "p": 0.011}, "isotropic_a_MHz": {"HSE06": 13.3, "DD-PBE0": 12.9, "r²SCAN": 14.4, "PBEsol": 12.1, "PBEsol on the mesh": 12.0}, "core's_part_of_a_in_HSE06_MHz": -2.05, "axial_b_MHz": {"HSE06": 2.51, "DD-PBE0": 2.58, "r²SCAN": 2.66, "PBEsol": 2.76, "PBEsol on the mesh": 2.87}, "principal_values_in_HSE06_MHz": [18.3, 10.9, 10.7], "axis_of_b_in_HSE06": "0.33 -0.16 0.93"}], "agreement_between_methods": {"about": "Each is against HSE06. The overlap is 1 − Σ|s − s′|/Σ(|s| + |s′|) over all atoms, and is 1 where their spins are the same. The counts and the mean are over the shells above that have a principal value of 5 MHz or more in HSE06, and the mean is of the changes' sizes, in the principal value whose axis lies nearest to that of HSE06's largest.", "DD-PBE0": {"overlap_of_the_atoms'_spins": 0.98, "shells_with_the_same_sign_of_a": "8 of 8", "same_strongest_shell": true, "mean_change_in_the_largest_principal_value_percent": 4}, "r²SCAN": {"overlap_of_the_atoms'_spins": 0.99, "shells_with_the_same_sign_of_a": "7 of 8", "same_strongest_shell": true, "mean_change_in_the_largest_principal_value_percent": 15}, "PBEsol": {"overlap_of_the_atoms'_spins": 0.93, "shells_with_the_same_sign_of_a": "8 of 8", "same_strongest_shell": true, "mean_change_in_the_largest_principal_value_percent": 11}}, "host_crystal": {"space_group": "P6_3mc", "primitive_cell_Å": ["3.0779 0.0000 0.0000", "-1.5390 2.6655 0.0000", "0.0000 0.0000 10.0772"], "supercell_matrix": [[0, 4, 0], [2, -1, -1], [-5, -2, 0]], "nearest_image_Å": 12.3}, "run_times": ["a rough start in PBEsol or PBEsol+U, an HSE06 relaxation, and the couplings in HSE06 and then in the three other methods, and in PBEsol on a mesh, in VASP (161 atoms): 4,474 s on 16 vCPUs (AMD EPYC)."]}